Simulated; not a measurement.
{"title": "SiHCl₃(g) → SiCl₃* + H*, at neighbouring atoms of two dimers in one row (bare Ge and bare Ge) on Si(001)-2×1", "sort": "dissociative adsorption", "process": "epitaxy on Si from the vapour, or its doping, pretreatment or contamination", "equation": "SiHCl₃(g) → SiCl₃* + H*", "surface": "Si(001)-2×1: rows of dimers, eight to a cell. It is clean. The site is neighbouring atoms of two dimers in one row (Ge and Ge), which are bare. In the equation, * marks a group on the surface.", "molecules": ["trichlorosilane"], "series": [{"series": "dissociative adsorption, as the reaction changes (crystal: Si; face: (001)-2×1; cover of the other sites: none; at neighbouring atoms of two dimers in one row (bare Ge and bare Ge))", "what_changes": "the reaction", "here": "SiHCl₃(g) → SiCl₃* + H*"}, {"series": "dissociative adsorption, as the site's atoms change (reaction: SiHCl₃(g) → SiCl₃* + H*; crystal: Si; face: (001)-2×1; cover of the other sites: none; site: neighbouring atoms of two dimers in one row)", "what_changes": "the site's atoms", "here": "at neighbouring atoms of two dimers in one row (bare Ge and bare Ge)"}, {"series": "dissociative adsorption, as the site changes (reaction: SiHCl₃(g) → SiCl₃* + H*; crystal: Si; face: (001)-2×1; cover of the other sites: none; site's atoms: Ge and Ge)", "what_changes": "the site", "here": "at neighbouring atoms of two dimers in one row (bare Ge and bare Ge)"}], "method": {"slab": "The slab has 7 atomic layers, and was built at the bulk's r²SCAN+rVV10 lattice constants. Its lowest two layers are held, as is the underside's ending of H. The top's reconstruction and cover were chosen, and weren't tested against others. For this record DFT relaxed all but the 64 held atoms of the slab's 144 (Ge₂Si₁₁₀H₃₂), in a periodic cell of 15.37 by 15.37 Å at 90° (2.36 nm²) that is 27.5 Å high.", "dft": "Plane-wave PAW DFT in our DFT code, with a cutoff of 510 eV (around which the plane waves fade out), the single k-point (0.25, 0.25), Gaussian smearing of 0.02 eV and a dipole correction. Each gas is one molecule in a box, at the same cutoff. Structures were converged on r²SCAN+rVV10's own forces, to 0.03 eV/Å unless a doubt says otherwise, by our optimiser, in which a learned potential only chooses the next point. Each energy is then a single point with a search for lower electronic states, magnetic ones included. The values in HSE06-D3(BJ), rev-vdW-DF2 and RPBE are such single points on r²SCAN+rVV10's structures, and not those methods' own minima or saddles. RPBE has no dispersion term, so can put a state that dispersion binds, as it does a large adsorbed molecule, far too high.", "search": "Paths were searched with the potential PET-MAD (PET-MAD-S 1.6, learned from r²SCAN without spin), with D3(BJ) added. From 2 choices of reacting atoms it relaxed 96 poses with the bonds half made, tried to climb from 4 of them to saddles, and drove the bonds from 10 other starts, and found 8 paths, repeats included. One of the lowest paths was then tried in DFT. Each saddle has a negative curvature in DFT, and was followed down on both sides. A lower path, or another reaction altogether, may exist. Any barrier between the gas and the path's start wasn't searched for in DFT.", "zero_point_terms": "They are harmonic, from the vibrations of 12 atoms at and around the reacting bonds, with all the others held. Each is for r²SCAN+rVV10's own states, and needn't suit a method whose value is between others.", "warnings": "The optimiser's points go through the program's interface for dynamics, which can warn of a trajectory's energy whenever the search jumps to an unrelated structure. A real change of electronic state at a given structure shows against its single point, and is then listed as a doubt."}, "known_errors": ["This sort of step missed our check against measurements. Against 3 measured activation energies of hydrides' and HCl's sticking on Si(001) and Ge(001), with zero-point terms added and the lowest of our mechanisms for each, r²SCAN+rVV10 was off by 0.33 eV on average (98% of their mean size), and too low in each. On the same structures the error was 0.26 eV (77%) in HSE06-D3(BJ), 0.21 eV (62%) in rev-vdW-DF2, 0.19 eV (57%) in RPBE. An apparent activation energy of sticking is only a rough measure of the saddle's energy from the gas.", "In 94 random steps of this kind, a second search with two to four times the tries found a path more than 0.1 eV lower, or one with no barrier, in 6, where barriers averaged 1.0 eV. Six slower ones hadn't ended, and neither search can find a mechanism that wasn't among its routes.", "On our structures, mostly of non-metals, VASP's single points repeated 133 of r²SCAN+rVV10's barriers to 0.008 eV on average (1% of their mean size), and 159 reaction energies to 0.012 eV (1%). A finer k-mesh moved such values by under 0.01 eV on average (under 1%), and by 0.17 eV at most.", "Energies are electronic ones, extrapolated to no smearing, with no zero-point, thermal or entropy terms and no spin–orbit coupling. They hold for this slab and coverage, and the slab's size wasn't varied for this case."], "doubts": ["Some of these results are doubtful; see the notes after them."], "reacting_bonds": {"site_and_mechanism": "SiCl₃ goes to a surface Ge atom and H to the other", "bonds_to_form": ["Si145–Ge15", "H149–Ge11"], "bonds_to_break": ["Si145–H149"]}, "outcome": "One saddle was found on the path.", "values": [{"quantity": "barrier", "definition": "The energy of the saddle less that of the path's start.", "eV": {"r²SCAN+rVV10": 0.45, "HSE06-D3(BJ)": 0.56, "rev-vdW-DF2": 0.46, "RPBE": 0.43}, "agreement": "The slab's 3 methods with dispersion span 0.11 eV, or 24% of r²SCAN+rVV10's value.", "zero_point_term_to_add_eV": {"r²SCAN+rVV10": -0.06}}, {"quantity": "saddle's energy from the gas", "definition": "The energy of the saddle less that of the reactants apart. It's negative where the saddle lies below the gas's level.", "eV": {"r²SCAN+rVV10": 0.01, "HSE06-D3(BJ)": -0.09, "rev-vdW-DF2": 0.04, "RPBE": 0.77}, "agreement": "The slab's 3 methods with dispersion disagree on the sign, and span 0.13 eV.", "zero_point_term_to_add_eV": {"r²SCAN+rVV10": -0.06}}, {"quantity": "reverse barrier", "definition": "The energy of the saddle less that of the path's end.", "eV": {"r²SCAN+rVV10": 1.77, "HSE06-D3(BJ)": 1.79, "rev-vdW-DF2": 1.32, "RPBE": 1.32}, "agreement": "The slab's 3 methods with dispersion span 0.47 eV, or 27% of r²SCAN+rVV10's value.", "zero_point_term_to_add_eV": {"r²SCAN+rVV10": -0.06}}, {"quantity": "largest rise", "definition": "Each method's own largest rise from one state to a later one, between the reactants and the products, among the states that it calculated. In r²SCAN+rVV10 it's from the path's start to the saddle.", "eV": {"r²SCAN+rVV10": 0.45, "HSE06-D3(BJ)": 0.56, "rev-vdW-DF2": 0.46, "RPBE": 0.77}, "agreement": "The slab's 3 methods with dispersion span 0.11 eV, or 24% of r²SCAN+rVV10's value.", "zero_point_term_to_add_eV": {"r²SCAN+rVV10": -0.06}}, {"quantity": "adsorption energy", "definition": "The energy of the path's start less that of the reactants apart. It's negative where the gas binds, before it reacts. Only places near the reacting sites were searched.", "eV": {"r²SCAN+rVV10": -0.43, "HSE06-D3(BJ)": -0.65, "rev-vdW-DF2": -0.43, "RPBE": 0.34}, "agreement": "The slab's 3 methods with dispersion agree on the sign, and span 0.22 eV, or 51% of r²SCAN+rVV10's value. RPBE, without dispersion, has the opposite sign to r²SCAN+rVV10.", "zero_point_term_to_add_eV": {"r²SCAN+rVV10": 0.01}}, {"quantity": "reaction energy", "definition": "The energy of the path's end less that of the reactants apart. It's negative where the step releases energy. The product is the minimum in which this path ends, relaxed again from a start with unpaired spins, and may not be the lowest.", "eV": {"r²SCAN+rVV10": -1.75, "HSE06-D3(BJ)": -1.88, "rev-vdW-DF2": -1.29, "RPBE": -0.55}, "agreement": "The slab's 3 methods with dispersion agree on the sign, and span 0.59 eV, or 34% of r²SCAN+rVV10's value. RPBE, without dispersion, has the same sign as r²SCAN+rVV10.", "zero_point_term_to_add_eV": {"r²SCAN+rVV10": 0.0}}], "rate_constants": {"about": "log₁₀ of rates in s⁻¹ over one saddle at one site, by harmonic transition-state theory. Each takes its method's energies, and r²SCAN+rVV10's quantum vibrations of the atoms that the zero-point terms cover, with those under 50 cm⁻¹ raised to that. The spread is that of the methods with dispersion. It isn't the whole error, since tunnelling, other paths, anharmonic motion and the other atoms' entropy are left out. None is given where a barrier is too low for the theory, or from a molecule that the method binds by under 3kT. They haven't been checked against measurements, and aren't rates of growth or etching.", "tables": [{"of": "From the gas over the saddle. It's for a free site and an ideal gas at 1 Torr, and holds while adsorbed molecules mostly desorb again. None is given where they would mostly fill the site.", "rates": [{"celsius": 400, "log10_per_second": {"r²SCAN+rVV10": 0.7, "HSE06-D3(BJ)": 1.5, "rev-vdW-DF2": 0.6, "RPBE": -4.9}, "spread_in_decades": 0.9}, {"celsius": 600, "log10_per_second": {"r²SCAN+rVV10": 0.9, "HSE06-D3(BJ)": 1.5, "rev-vdW-DF2": 0.8, "RPBE": -3.5}, "spread_in_decades": 0.7}, {"celsius": 800, "log10_per_second": {"r²SCAN+rVV10": 1.0, "HSE06-D3(BJ)": 1.5, "rev-vdW-DF2": 0.9, "RPBE": -2.5}, "spread_in_decades": 0.6}, {"celsius": 1000, "log10_per_second": {"r²SCAN+rVV10": 1.2, "HSE06-D3(BJ)": 1.6, "rev-vdW-DF2": 1.1, "RPBE": -1.8}, "spread_in_decades": 0.5}]}, {"of": "From the path's start over the saddle. The molecule can desorb instead, so this doesn't rank gases by how readily they react.", "rates": [{"celsius": 400, "log10_per_second": {"r²SCAN+rVV10": 8.9, "HSE06-D3(BJ)": 8.0, "rev-vdW-DF2": 8.7, "RPBE": null}, "spread_in_decades": 0.9}, {"celsius": 600, "log10_per_second": {"r²SCAN+rVV10": 9.5, "HSE06-D3(BJ)": 8.9, "rev-vdW-DF2": 9.4, "RPBE": null}, "spread_in_decades": 0.6}, {"celsius": 800, "log10_per_second": {"r²SCAN+rVV10": 10.0, "HSE06-D3(BJ)": 9.4, "rev-vdW-DF2": 9.9, "RPBE": null}, "spread_in_decades": 0.6}, {"celsius": 1000, "log10_per_second": {"r²SCAN+rVV10": 10.3, "HSE06-D3(BJ)": 9.8, "rev-vdW-DF2": 10.2, "RPBE": null}, "spread_in_decades": 0.5}]}, {"of": "Backwards from the path's end over the saddle.", "rates": [{"celsius": 400, "log10_per_second": {"r²SCAN+rVV10": 0.0, "HSE06-D3(BJ)": -0.2, "rev-vdW-DF2": 3.3, "RPBE": 3.3}, "spread_in_decades": 3.5}, {"celsius": 600, "log10_per_second": {"r²SCAN+rVV10": 3.0, "HSE06-D3(BJ)": 2.8, "rev-vdW-DF2": 5.5, "RPBE": 5.5}, "spread_in_decades": 2.7}, {"celsius": 800, "log10_per_second": {"r²SCAN+rVV10": 4.8, "HSE06-D3(BJ)": 4.7, "rev-vdW-DF2": 6.9, "RPBE": 6.9}, "spread_in_decades": 2.2}, {"celsius": 1000, "log10_per_second": {"r²SCAN+rVV10": 6.1, "HSE06-D3(BJ)": 6.0, "rev-vdW-DF2": 7.9, "RPBE": 7.9}, "spread_in_decades": 1.9}]}]}, "notes": ["HSE06-D3(BJ)'s values are less sure, since the program warned of the surface before the step, the path's start, the saddle and the path's end (dispersion reference change)."], "states": {"about": "All of these are r²SCAN+rVV10's, unless a key names another method. An atom's number is its place in the cell, and a bonded neighbour is any atom within about 1.3 times the sum of the covalent radii, which at a saddle can be a mere contact. Energies count from the surface before the step, with any arriving gas far away. An imaginary wavenumber is from DFT's curvature along a direction that the optimiser's model gave, so its size is a lower limit. Stiff vibrations are the harmonic ones above 1300 cm⁻¹, of the atoms around the reacting bonds alone. Bader's charges are left out where their basins were doubtful, and on a slab with covalent bonds between like atoms, where their signs can mislead. Löwdin's are on another scale, and are too positive by the electrons that their orbitals miss, as their mean shows. Atoms' moments are Hirshfeld's. A slab's gap and edges are those of the whole thin slab at its k-points, surface states and underside included, so they aren't the material's own. Those points omit Γ, so they can overstate even the slab's gap, and serve only to compare states. Where a molecule has no bound empty level, its LUMO is a state of its box. The dipole is the whole cell's, and is positive where its positive end is on top.", "in_order": [{"state": "the surface before the step", "is": "a minimum", "bonded_neighbours_Å": {"Ge11": "Si27 2.38, Si23 2.38, Si12 2.41", "Ge15": "Si16 2.45, Si27 2.46, Si31 2.46"}, "loewdin_charges_e": {"Ge11": 0.17, "Ge15": -0.16, "mean of all atoms": 0.04}, "gap_eV": {"r²SCAN+rVV10": 0.61, "HSE06-D3(BJ)": 0.99}, "band_edges_from_the_vacuum_eV": {"r²SCAN+rVV10": {"highest_filled": -5.33, "lowest_empty": -4.73}, "HSE06-D3(BJ)": {"highest_filled": -5.49, "lowest_empty": -4.51}}, "dipole_e_Å": -0.3}, {"state": "the arriving gas", "is": "a molecule of SiHCl₃", "lengths_Å": {"Si145–H149": 1.47}, "stiff_vibrations_per_cm": [2303], "bonded_neighbours_Å": {"Si145": "H149 1.47, Cl148 2.03, Cl146 2.03, Cl147 2.03", "H149": "Si145 1.47"}, "loewdin_charges_e": {"Si145": 1.09, "H149": -0.08, "mean of all atoms": 0.07}, "homo_lumo_gap_eV": {"r²SCAN+rVV10": 7.45, "HSE06-D3(BJ)": 8.21}}, {"state": "the path's start", "is": "a minimum", "energy_eV": -0.43, "lengths_Å": {"Si145–Ge15": 4.66, "H149–Ge11": 3.16, "Si145–H149": 1.47}, "stiff_vibrations_per_cm": [2285], "bonded_neighbours_Å": {"Ge11": "Si27 2.39, Si23 2.39, Si12 2.43", "Ge15": "Si16 2.44, Si27 2.46, Si31 2.46", "Si145": "H149 1.47, Cl147 2.02, Cl148 2.03, Cl146 2.05", "H149": "Si145 1.47"}, "loewdin_charges_e": {"Ge11": 0.16, "Ge15": -0.17, "Si145": 1.04, "H149": -0.1, "mean of all atoms": 0.04}, "gap_eV": {"r²SCAN+rVV10": 0.61, "HSE06-D3(BJ)": 0.98}, "dipole_e_Å": -0.24}, {"state": "the saddle", "is": "a saddle", "energy_eV": 0.01, "lengths_Å": {"Si145–Ge15": 2.66, "H149–Ge11": 1.92, "Si145–H149": 1.63}, "angles_deg": {"H149–Si145–Ge15": 75, "Si145–H149–Ge11": 168}, "imaginary_wavenumber_per_cm": 59, "bonded_neighbours_Å": {"Ge11": "H149 1.92, Si27 2.37, Si23 2.43, Si12 2.48", "Ge15": "Si27 2.38, Si31 2.43, Si16 2.43, Si145 2.66", "Si145": "H149 1.63, Cl146 2.07, Cl148 2.08, Cl147 2.09, Ge15 2.66", "H149": "Si145 1.63, Ge11 1.92"}, "loewdin_charges_e": {"Ge11": 0.13, "Ge15": -0.1, "Si145": 0.94, "H149": -0.1, "mean of all atoms": 0.04}, "gap_eV": {"r²SCAN+rVV10": 0.61, "HSE06-D3(BJ)": 0.98}, "dipole_e_Å": -0.71}, {"state": "the path's end", "is": "a minimum", "energy_eV": -1.75, "lengths_Å": {"Si145–Ge15": 2.36, "H149–Ge11": 1.53, "Si145–H149": 4.06}, "stiff_vibrations_per_cm": [2076], "bonded_neighbours_Å": {"Ge11": "H149 1.53, Si27 2.39, Si23 2.39, Si12 2.45", "Ge15": "Si145 2.36, Si31 2.39, Si27 2.39, Si16 2.44", "Si145": "Cl147 2.04, Cl146 2.05, Cl148 2.06, Ge15 2.36", "H149": "Ge11 1.53"}, "loewdin_charges_e": {"Ge11": 0.04, "Ge15": -0.11, "Si145": 0.95, "H149": 0.0, "mean of all atoms": 0.04}, "moments_muB": {"cell": 0.0, "Si16": -0.56, "Si12": 0.56}, "gap_eV": {"r²SCAN+rVV10": 0.62, "HSE06-D3(BJ)": 0.99}, "dipole_e_Å": -0.35}]}, "structures": {"about": "Positions in Å of the reacting groups and the atoms that hold them, with the vacuum along +z. The slab is periodic in its plane, so two bonded atoms may be printed a cell apart. The minima and saddles are r²SCAN+rVV10's.", "the path's start": "Ge11 8.68 7.70 14.65; Si12 11.02 7.69 15.30; Ge15 8.29 11.55 15.41; Si16 10.58 11.52 14.55; Si23 7.80 5.64 13.80; Si27 7.79 9.74 13.82; Si31 7.78 13.36 13.81; Si145 5.99 7.97 17.32; Cl146 8.01 7.97 17.70; Cl147 5.04 6.91 18.74; Cl148 5.36 9.91 17.32; H149 5.83 7.36 15.99", "the saddle": "Ge11 8.56 7.79 14.83; Si12 10.99 7.73 15.34; Ge15 8.34 11.40 15.10; Si16 10.70 11.50 14.53; Si23 7.77 5.70 13.87; Si27 7.78 9.65 13.58; Si31 7.74 13.39 13.84; Si145 7.57 10.12 17.30; Cl146 8.57 11.52 18.45; Cl147 7.28 8.66 18.75; Cl148 5.61 10.65 16.86; H149 8.09 8.94 16.29", "the path's end": "Ge11 8.35 7.66 15.03; Si12 10.79 7.69 14.96; Ge15 8.44 11.55 14.97; Si16 10.87 11.57 14.93; Si23 7.80 5.68 13.80; Si27 7.77 9.60 13.76; Si31 7.78 13.47 13.71; Si145 7.43 11.68 17.10; Cl146 7.37 13.61 17.77; Cl147 8.41 10.54 18.49; Cl148 5.50 10.99 16.99; H149 7.82 7.69 16.47"}, "notes_on_the_results": {"doubts": ["A further relaxation, which began with an unpaired electron on each lone dangling bond, lowered the path's end by 0.20 eV in r²SCAN+rVV10, and the values use that form. The way to it wasn't calculated, and any other state with two such bonds may be too high by about as much."]}, "run_times": ["relaxations with the learned potential PET-MAD and D3(BJ) (144 atoms): 35 s on 8 vCPUs (Intel Xeon).", "r²SCAN+rVV10 relaxation in our DFT code, with the learned potential PET-MAD choosing the steps, 8 runs (144 to 151 atoms): 87 to 319 s each on 16 vCPUs (AMD EPYC).", "r²SCAN+rVV10 single point in our DFT code, with a search for lower electronic states, 10 runs (144 to 149 atoms): 112 to 613 s each on 16 vCPUs (AMD EPYC, Intel Xeon).", "search for the step's paths with the learned potential PET-MAD and D3(BJ) (149 atoms): 4,853 s on 16 vCPUs (AMD EPYC).", "r²SCAN+rVV10 relaxation of a molecule in our DFT code, with the learned potential PET-MAD choosing the steps (5 atoms): 15 s on 8 vCPUs (AMD EPYC).", "r²SCAN+rVV10 single point of a molecule in our DFT code, with a search for lower electronic states (5 atoms): 18 s on 8 vCPUs (AMD EPYC).", "r²SCAN+rVV10 search for saddles and their ends in our DFT code, with the learned potential PET-MAD choosing the steps (149 atoms): 780 s on 16 vCPUs (AMD EPYC).", "rev-vdW-DF2 single point of a molecule in our DFT code, with a search for lower electronic states (5 atoms): 12 s on 8 vCPUs (AMD EPYC).", "RPBE single point of a molecule in our DFT code, with a search for lower electronic states (5 atoms): 7 s on 8 vCPUs (AMD EPYC).", "HSE06-D3(BJ) single point of a molecule in our DFT code, with a search for lower electronic states (5 atoms): 16 s on 8 vCPUs (AMD EPYC).", "rev-vdW-DF2 single point in our DFT code, with a search for lower electronic states (144 atoms): 62 s on 16 vCPUs (AMD EPYC).", "RPBE single point in our DFT code, with a search for lower electronic states (144 atoms): 46 s on 16 vCPUs (AMD EPYC).", "HSE06-D3(BJ) single point in our DFT code, with a search for lower electronic states (144 atoms): 23 s on one H200.", "rev-vdW-DF2 single points on 3 structures in our DFT code, with a search for lower electronic states (149 atoms): 346 s on 16 vCPUs (AMD EPYC).", "RPBE single points on 3 structures in our DFT code, with a search for lower electronic states (149 atoms): 488 s on 16 vCPUs (Intel Xeon).", "HSE06-D3(BJ) single points on 3 structures in our DFT code, with a search for lower electronic states (149 atoms): 2,002 s on 16 vCPUs (AMD EPYC).", "r²SCAN+rVV10 force constants by finite differences in our DFT code, 4 runs (144 to 149 atoms): 535 to 3,495 s each on 16 vCPUs (AMD EPYC).", "r²SCAN+rVV10 force constants by finite differences in our DFT code (5 atoms): 65 s on 8 vCPUs (AMD EPYC)."]}